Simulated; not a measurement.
{"formula": "HfO2", "space_group": "P2_1/c", "property": "relaxed structure and ground state", "method": {"name": "MS2", "program": "VASP 6.6.1", "in_general": "The crystal is relaxed with density functional theory in VASP, a plane-wave PAW code, using MS2, a meta-GGA functional, with spin. DFT starts from a learned potential's guess (PET-MAD or PET-OMat) where that lies near the starting structure, and from the starting structure too where the guess goes far. A few collinear magnetic orders are tried wherever a moment survives, and the relaxation keeps the starting symmetry unless such an order lowers it. All this is at 0 K, for perfectly ordered crystals, without zero-point energy, spin–orbit coupling, a Hubbard U or long-range dispersion forces. VASP gives the energies, forces and stresses, and our own optimiser moves the atoms and the cell, with the stress corrected for the finite cutoff. In our tests, runs on one structure settled in states up to 0.17 eV per atom apart, and volumes were up to 8% too small."}, "structure": {"cell": {"a": 5.093, "b": 5.179, "c": 5.264, "beta": 99.61}, "sites": [["Hf", "4e", 0.2227, 0.043, 0.2922], ["O", "4e", 0.0527, 0.7415, 0.5197], ["O", "4e", 0.4276, 0.1606, 0.6607]], "relaxed_in": "MS2", "starting_structure": "a measured one from the Crystallography Open Database", "before_relaxation": {"space_group": "P2_1/c", "cell": {"a": 5.118, "b": 5.186, "c": 5.284, "beta": 99.35}, "sites": [["Hf", "4e", 0.2245, 0.0397, 0.292], ["O", "4e", 0.0513, 0.7419, 0.5199], ["O", "4e", 0.4258, 0.1684, 0.6533]]}}, "values": {"volume_Å3_per_atom": 11.41, "density_g_per_cm3": 10.21, "formation_energy_eV_per_atom": -3.573, "band_gap_eV": 4.25, "least_direct_gap_eV": 4.33, "magnetic_order": "none"}, "measured": ["Measured at an unlisted temperature: a = 5.118 Å, b = 5.186 Å, c = 5.284 Å and β = 99.35° (Journal of Solid State Chemistry 179, 512, 2006; COD 1528988). The relaxed volume is 1.1% smaller. In the measured cell, the relaxed fractional coordinates put every atom within 0.06 Å of its measured place."], "notes_on_the_results": {"notes": ["Relaxed HfO₂: space group P2_1/c, 12 atoms in the primitive cell, 11.41 Å³ per atom, 10.21 g/cm³", "Neighbours: Hf has 7 O at 2.04 to 2.23 Å. O1 has 4 Hf (1 at 2.14, 1 at 2.16 and 2 at 2.23 Å). O2 has 3 Hf (1 at 2.04, 1 at 2.05 and 1 at 2.13 Å). The shortest Hf–Hf distance is 3.30 Å.", "Formation energy: −3.573 eV per atom, from hcp Hf (space group P6_3/mmc) and O₂ molecules.", "Magnetism: no moments survive from a start with parallel spins.", "Band gap (MS2): 4.25 eV, indirect, from Γ to the zone-boundary point k = (0.5, 0, 0). The least direct gap is 4.33 eV, at a point near k = (0.46, 0, 0.14). Here k is in the reciprocal axes of the conventional cell."]}, "run_times": {"this_calculation": ["VASP, MS2 single point, 2 runs (12 atoms): 2.8 min (36 k-points, spin-polarised, light settings) and 4.1 min (144 k-points) on 4 vCPUs (AMD EPYC).", "The learned potential PET-OMat, finite-difference Hessian to precondition DFT's relaxation (12 atoms): 10 s on 4 vCPUs (AMD EPYC).", "VASP, MS2 relaxation (12 atoms, 36 k-points, 3 steps): 4.5 min on 4 vCPUs (AMD EPYC).", "VASP, MS2 single point with band energies (12 atoms, 72 k-points, bands at 196 k-points): 5.3 min on 16 vCPUs (AMD EPYC).", "Together these used 2.2 vCPU-hours."]}}